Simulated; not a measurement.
{"material": "amorphous In₄₃Sn₃₂Al₂₅ oxide", "nominal_atomic_percent": {"Al": 9.4, "In": 16.17, "O": 62.41, "Sn": 12.03}, "how_its_cells_were_made": "The learned potential PET-MAD-S 1.6 cooled 6 melts of about 102 atoms (starting temperature 3700 K) at 80 to 82 K/ps, with its pressure corrected to DFT's, to 45% of their starting temperature, and then to 300 K in a few ps. VASP, in r²SCAN+rVV10 without spin, then relaxed each glass's atoms and volume at 0 K. Springs kept the hot anions from pairing. So fast a quench leaves more disorder than a real glass has, and the composition may really crystallise or unmix.", "cell": "Number 2 of 6. One cell's values scatter about the glass's.", "atoms_in_the_cell": {"Al": 9, "In": 17, "O": 63, "Sn": 12}, "structure": {"method": "A learned potential's quench, last relaxed in r²SCAN+rVV10 by our DFT code.", "cubic_cell_side_angstrom": 10.769, "positions_angstrom": {"Al": [[8.91, 3.15, 5.02], [4.88, 6.28, 8.61], [5.92, 5.53, 0.98], [2.83, 9.08, 2.48], [4.25, 9.9, 5.3], [1.82, 5.0, 9.52], [8.72, 4.55, 10.66], [4.6, 10.69, 0.44], [4.23, 9.69, 8.58]], "In": [[2.99, 7.65, 6.78], [0.1, 0.43, 2.33], [3.31, 3.79, 1.77], [5.24, 5.5, 4.72], [7.54, 7.76, 10.13], [1.45, 2.72, 4.67], [0.3, 5.4, 6.5], [5.42, 2.94, 9.61], [10.22, 10.62, 9.98], [3.31, 7.63, 0.13], [6.47, 8.15, 6.38], [0.72, 9.05, 4.84], [6.33, 2.15, 6.03], [7.17, 0.25, 8.66], [9.99, 2.85, 7.99], [8.72, 6.5, 4.16], [7.54, 5.25, 7.58]], "O": [[9.7, 10.04, 3.84], [8.93, 4.4, 3.74], [0.04, 6.47, 4.6], [3.0, 2.26, 3.17], [10.44, 3.38, 5.91], [2.45, 2.07, 6.36], [1.59, 6.57, 10.31], [0.74, 1.56, 8.7], [6.22, 2.48, 3.07], [3.79, 10.17, 3.55], [7.48, 5.72, 0.19], [7.06, 8.6, 1.22], [6.59, 7.19, 8.35], [5.43, 10.05, 9.79], [5.89, 1.65, 7.94], [3.89, 1.54, 0.39], [2.14, 4.72, 5.58], [7.09, 6.26, 5.5], [5.1, 0.73, 5.16], [9.65, 7.21, 9.81], [3.49, 2.8, 8.77], [4.8, 9.44, 6.96], [5.18, 3.95, 0.8], [4.12, 7.85, 2.14], [9.28, 6.35, 7.17], [5.18, 8.41, 4.71], [10.26, 5.09, 0.67], [4.68, 6.48, 6.64], [1.66, 7.35, 2.04], [5.0, 6.48, 10.53], [8.65, 4.03, 9.03], [8.64, 3.2, 1.13], [6.22, 6.07, 2.69], [9.86, 8.85, 6.19], [5.74, 4.67, 8.47], [9.42, 7.18, 2.24], [0.3, 0.52, 5.74], [5.72, 0.17, 1.82], [1.11, 7.15, 7.33], [1.38, 9.84, 3.06], [2.06, 3.74, 0.05], [9.04, 1.01, 7.78], [1.26, 4.38, 2.85], [0.67, 1.1, 0.44], [7.4, 9.99, 6.65], [3.69, 5.27, 3.28], [8.74, 0.35, 1.58], [2.94, 0.1, 8.78], [2.45, 7.72, 4.67], [10.37, 9.21, 0.88], [3.76, 7.98, 8.81], [3.16, 9.67, 0.75], [0.5, 9.64, 8.48], [8.21, 1.52, 4.94], [3.2, 5.38, 8.43], [7.66, 8.4, 3.83], [6.89, 1.68, 10.39], [4.85, 3.68, 5.73], [0.73, 4.34, 8.32], [8.47, 9.56, 9.4], [7.78, 3.67, 6.25], [10.6, 2.23, 3.34], [2.5, 9.76, 6.07]], "Sn": [[1.6, 0.37, 7.27], [8.76, 9.14, 2.26], [5.91, 8.07, 2.87], [0.04, 7.15, 0.76], [4.67, 1.19, 3.28], [7.25, 1.69, 1.54], [10.2, 7.99, 8.0], [9.09, 10.74, 5.87], [1.89, 6.1, 3.71], [3.35, 3.82, 7.05], [10.18, 3.88, 2.27], [2.25, 1.79, 10.04]]}}, "density": {"method": "The volume that VASP's r²SCAN+rVV10 gave after the learned potential's quench.", "known_error": "It was 4% from the measured density (root mean square) in 45 oxide glasses and dense films.", "g_per_cm3": 6.15}, "thermal_conductivity": {"method": "Calculated by the harmonic theory of Allen and Feldman, in r²SCAN+rVV10 without spin, by our plane-wave PAW DFT code. That relaxed the cell's atoms again at its volume, to 0.003 eV/Å, and found its force constants by perturbation theory, at 500 eV and Γ. They were interpolated to 4×4×4 wavevectors, with the long-ranged forces of the Born charges. A mode's diffusivity sums its couplings to the others by the heat flux, and we gave that sum's delta function a Gaussian's standard deviation of 1.2 meV, which is four spacings of the lower half of the modes. The modes have Bose–Einstein statistics, and the structure is frozen at every temperature. Anharmonicity, the long free paths of sound waves, any electrons' heat and a film's interfaces are left out.", "known_error": "It usually reads low, and it failed its check on films. For about 55 bulk oxide glasses at room temperature, it gave a median 0.8 of the measured value, and 0.65 to 1.1 for eight in ten. About a quarter of those were measured as diffusivities, which we multiplied by our own heat capacities. For 19 oxide and nitride films the median was 0.8 too, but that range was 0.5 to 1.6, and it predicted the changes between one laboratory's films no better than assuming none. In–Zn and In–Ga–Zn oxides read 0.45 to 0.75, and no oxide of Hf or Zr could be checked. Other temperatures are nearly unchecked, and the cold values can be much lower still, as Si₃N₄'s was at 100 K.", "at_300_k_w_per_m_k": 0.81, "along_x_y_and_z_at_300_k_w_per_m_k": [0.816, 0.778, 0.835], "by_temperature_w_per_m_k": {"100 K": 0.428, "150 K": 0.575, "200 K": 0.68, "250 K": 0.756, "300 K": 0.81, "400 K": 0.877, "500 K": 0.914, "600 K": 0.936}}, "dielectric_response": {"method": "Perturbation theory in r²SCAN+rVV10 by our DFT code, on a shifted 2×2×2 mesh, with the ions' part from the harmonic modes at Γ. One soft mode can dominate that part in a cell.", "known_error": "These weren't themselves checked against measurements. In 356 oxide cells both constants were a median 2% above those of a method in VASP, whose static constant erred by about 25% against measured oxides. That one was 1.6 to 1.8 times too high for five of nine films with much La or Zr, and only 0.4 to 0.6 of the four highest measured constants, those of Nb₂O₅, SrTa₂O₆, LaLuO₃ and a bismuth borate.", "electronic_dielectric_constant": 4.07, "static_dielectric_constant": 19.3, "mean_born_charges_e": {"Al": 2.88, "In": 3.32, "O": -2.06, "Sn": 3.97}}, "run_times": ["r²SCAN+rVV10 relaxation, perturbation theory with a field and Allen–Feldman sums in our DFT code (101 atoms): 525 s on 16 vCPUs (AMD EPYC)."]}